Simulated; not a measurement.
{"formula": "ZrGeSb", "space_group": "P4/nmm", "property": "electron–phonon coupling and superconductivity", "method": {"name": "Harmonic phonons and their coupling to the electrons by linear response in r²SCAN, without spin–orbit coupling, and then the isotropic Eliashberg equations, with an assumed μ* of 0.13, the conventional value (arXiv:cond-mat/9604124), which we take at the phonons' root mean square energy", "program": "dft", "known_error": "In our tests on 39 superconductors it gave 0.3 to 5.5 times the measured transition temperature, and typically 1.3 times, on 20 its λ was typically 1.5 times the value inferred from experiment, and a few metals that hardly superconduct, or don't, got transitions of up to 12 K."}, "notes": ["The mesh of phonons stands for a supercell 11 Å wide. The electrons' smearing of 0.4 eV, with which the phonons were calculated, can hide a weak charge-density wave. For the sums over the Fermi surface, the phonons and their coupling were interpolated onto a much denser mesh.", "A transition temperature of zero means that none was found down to 0.1 K.", "Our own script gets the gap at 0 K, which is Δ and not 2Δ, from the isotropic transition by Mitrović's fit, the coherence length from that gap, and the penetration depth from λ and the plasma energy, as means over directions for a crystal without defects."], "caution": "Some of these results are doubtful; see the notes after them.", "structure": {"origin_choice": 2, "cell": {"a": 3.822, "c": 8.7}, "sites": [["Zr", "2c", 0.25, 0.25, 0.2494], ["Ge", "2a", 0.75, 0.25, 0], ["Sb", "2c", 0.25, 0.25, 0.6107]], "relaxed_in": "r²SCAN", "starting_structure": "a calculated one from the Materials Project"}, "values": {"electron_phonon_coupling_lambda": 0.37, "lambda_by_the_element_that_moves": {"Zr": 0.12, "Ge": 0.1, "Sb": 0.14}, "three_lowest_branches_share_of_lambda_percent": 24, "most_strongly_coupled_share_of_the_zone_that_gives_half_of_lambda_percent": 44, "superconducting_temperature_K": 0.15, "superconducting_temperature_at_other_mu_star_K": {"0.10": 0.44, "0.16": 0}, "superconducting_temperature_anisotropic_K": 0.16, "superconducting_temperature_by_mcmillans_formula_K": 0.17, "superconducting_temperature_by_allen_and_dynes_formula_K": 0.17, "superconducting_gap_meV": 0.023, "london_penetration_depth_nm": 52, "coherence_length_nm": 4800, "sommerfeld_coefficient_with_phonon_enhancement_mJ_per_K2_per_mol_of_formula_units": 3.0, "states_of_both_spins_at_fermi_level_per_eV_per_atom": 0.32, "plasma_energy_eV": 4.5, "root_mean_square_fermi_speed_1e6_m_per_s": 0.71, "coupling_weighted_logarithmic_mean_phonon_energy_meV": 17, "coupling_weighted_root_mean_square_phonon_energy_meV": 19, "lambda_times_mean_square_phonon_energy_meV2": 130, "phonon_energy_below_which_half_of_lambda_lies_meV": 19, "highest_phonon_energy_meV": 28}, "ground_state": {"method": "r²SCAN", "program": "dft", "energy_above_hull_meV_per_atom": 2, "magnetic_order": "none"}, "notes_on_the_results": {"notes": ["The anisotropic transition temperature is from equations that let the gap vary over the Fermi surface, and follow the density of states away from the Fermi level. At a quarter of that temperature, the middle 90% of the states at the Fermi level have gaps of 0.020 to 0.027 meV, a spread of 32% of their mean. With a transition under 1 K, that spread is unsure, and isn't among the values.", "With an eighth of the points on the mesh for the Fermi surface, λ comes out 2% lower, and the transition within 0.1 K. The full mesh's density of states is within 3% of the converged one. The phonons' own mesh wasn't refined. At q = (0.5, 0, 0), q = (0.5, 0, 0.5), q = (0.5, 0.5, 0) and q = (0.5, 0.5, 0.5) in the reciprocal axes of the cell that is given, where a distortion would double the primitive cell, the phonons are merely interpolated, so an instability there could be missed."]}, "run_times": {"this_property": ["r²SCAN single point, 2 runs (6 atoms): 7 s (72 k-points) and 12 s (648 k-points) on 4 vCPUs (AMD EPYC).", "r²SCAN relaxation (6 atoms, 294 k-points, 4 steps): 15 s on 4 vCPUs (AMD EPYC).", "r²SCAN DFPT electron–phonon coupling with its ground state, Boltzmann resistivity and Eliashberg equations (6 atoms, 486 k-points, 18-point q-mesh, 9,216-point fine k- and q-mesh): 19 min on 60 vCPUs (Intel Xeon).", "Together these used 19 vCPU-hours."]}}